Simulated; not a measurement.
{"property": "capture of carriers at a defect's level", "host": "α-quartz SiO₂", "formula": "SiO2", "space_group": "P3_221", "defect": "Al on a site of Si next to C on a site of O", "symbol": "Al_Si–C_O", "level": "(-1/-2)", "method": "Every value is calculated by DFT, and not measured, in our plane-wave PAW DFT code. Each is under its method's name: the screened hybrid HSE06; DD-r²SCAN, which is r²SCAN with a share of 1/ε∞ = 0.417 of unscreened exact exchange; the middle-range hybrid HISS; or plain r²SCAN, whose gap is too narrow. The cell has 144 sites, on r²SCAN's lattice, with one mean-value k-point and smooth cutoffs centred on 510 eV (HSE06 and HISS) and 540 eV (DD-r²SCAN and r²SCAN). Each charge's start came from a search of many sites, shapes and spins in r²SCAN and HSE06, on an earlier build. HSE06 relaxed those starts. To find two states that a downhill path joins, one charge's structure is then given the other charge and relaxed. Each method relaxed both states at those spins, and followed each along the line through the minima, with closed shells kept unpolarised. Lower electronic states were searched for at both minima's structures, and not at the other points. The points take a looser SCF tolerance than the default, which moved a test's energy by under 0.2 meV. Where the carrier leaves its orbital on the defect, the difference of the two curves is extended as a straight line. Levels have Kumagai and Oba's correction (Phys. Rev. B 89, 195205), and count from that method's own band edges. The ions beyond the cell are added, as a second vibration that a point charge displaces, to the relaxation energies, Huang–Rhys factors, light, barriers and cross-sections. Cross-sections follow Alkauskas, Yan and Van de Walle (Phys. Rev. B 90, 075202), on each method's anharmonic curves. All take HSE06's electron–phonon coupling with the bands within 26 meV of the edge, uncorrected for the cell's charge, and a point charge's Sommerfeld factor at HSE06's harmonic mean mass. That analysis is by our own code. There is no spin–orbit coupling, dispersion term, vibrational entropy or narrowing of the gap by vibrations.", "lab_check": {"result": "This kind missed most of the marks that were set before it was compared with measurements. Only its levels passed. The figures are HSE06's, mostly for Si, Ge and GaN, and no gate oxide or silicon nitride was checked.", "levels": "Passed in HSE06 and DD-r²SCAN, and missed in the other two. 55 of 57 were found, and missed by 0.13 eV on average (10% of the gap), and by up to 0.67. DD-r²SCAN's missed by 0.13, HISS's by 0.18 and r²SCAN's by 0.28. Differences within a host missed by 0.14 eV, which is 90% of their mean size, though those over 0.2 eV had the right sign in 93% of pairs. The only three in oxides (Ga₂O₃ and ZnO) were all about 0.4 eV too shallow (34 to 71% of their depth). HSE06's gaps of GaN and AlN are 8% too narrow, and the other hybrids' 5 to 16% too wide. Oxides' gaps may be further off.", "relaxation_energies": "Missed. 20 were too large by 0.17 eV on average (53% of the measured mean), as an offset and not a factor, and the other hybrids' were larger still. In GaN about 0.07 eV of that comes from how the measured ones are defined. Changes within a host were good to 28%, and those over 0.1 eV had the right sign in 96% of pairs. Ten phonon energies were 37% too low, largely as they leave out the ions beyond the cell.", "light": "Missed. All 16 energies were too low, by 0.45 eV on average (17%; DD-r²SCAN's missed by 12% and HISS's by 11%) and by up to 1.3 in ZnO, though changes over 0.2 eV within a host all had the right sign. Ten widths in GaN were within 11% on average, but their order was unreliable.", "cross_sections": "Missed badly. 30 of 44 got a value. The 16 that release under three times their relaxation energy were off by a median factor of 10, and by up to 10⁵. The other 14 were off by a median factor of about 6,000, and by up to 10¹⁰ or more, nearly all too low, as were all 7 at attractive centres.", "barriers": "Missed. The cross-sections' own had a value for only 11, which missed by 0.02 eV on average, or as much as their size. Of the 16 classical barriers on the curves, 8 were under 0.1 eV, and the rest were 0.12 to 2.3 eV. So a high barrier or a small cross-section here doesn't show that the real capture is slow."}, "known_error": "A random sample, of 69 levels of 25 defects, was repeated in HSE06 in a cell about twice as large, at one k-point. In gaps over 2 eV the levels moved by 0.3% of the gap on average, the relaxation energies by 1.5% of their mean and the barriers by 5% of theirs. In narrower gaps those were 1.3%, 7% and 27%, the last mostly in a few cases. Cross-sections typically moved under twofold, but at worst by over 10⁵ (in Ge). By the later, fuller set of those repeats, about one in nine distances between the minima, and one in seven Huang–Rhys factors, moved by 10% or more. Searching 26 crossings in all coordinates changed their barriers by about 20% of their mean, and lowered 5 by over 0.1 eV. In a small cell, VASP's HSE06 repeated 172 sums of the two relaxation energies to 0.3% of their mean in the wider gaps, and to 0.5% in the narrower. In one more it ended in another electronic state, and was 55% higher. A barrier that rests on an extended curve is rough. Searching 61 defects again, with three times the random moves, found a lower state at 7 of their 183 stable charges (4%).", "definitions": "Q is the mass-weighted distance along the straight line from the higher charge's minimum (x = 0) to the lower's (x = 1). A charge's relaxation energy is its energy at the other's structure above its own minimum. Its phonon energy is from the cell's curvature along Q about that minimum, and its Huang–Rhys factor counts the phonons in its relaxation. A barrier on the curves is the least classical energy at which the two states meet, with the carrier at its band's edge. Tunnelling or a crossing off the line can make a real activation energy far lower, and a repulsive centre's field adds to it. Marcus's is (released − λ)²/4λ, for the mean relaxation energy λ, where the two are within twofold. A capture is inverted if it releases more than the final charge's relaxation energy. Light's energies are vertical ones, between the level and that band's edge. They're given where they lie in the gap and both charges keep the carrier on the defect, and don't show that it glows. A width is at half height, for a Gaussian. It takes one vibration along the line for all those in the cell, and so is narrower than they would give wherever soft and stiff ones both take part. A cross-section is for direct capture by many phonons alone, into one final structure, and is the coefficient over √(3kT/m), with the density-of-states mass. It leaves out capture through excited or hydrogen-like states, other vibrations, Auger capture and light, so a real one can be far larger. The carrier is taken to be in its band, though many oxides trap holes by themselves. A host's atom between the sites, with an empty site beside it, has sometimes just swung aside by about 1 Å, with its bonds whole. A small v is a vacancy.", "notes_with_values_in_HSE06_unless_they_name_another_method": ["Some of these results are doubtful; see the notes after them."], "band_gap_eV": {"HSE06": 7.82, "DD-r²SCAN": 10.58, "HISS": 8.97, "r²SCAN": 6.61}, "level_above_valence_band_eV": {"HSE06": 6.07, "DD-r²SCAN": 8.17, "HISS": 7.03, "r²SCAN": 5.16}, "distance_between_the_minima_u½Å": {"HSE06": 7.75, "DD-r²SCAN": 8.04, "HISS": 7.9, "r²SCAN": 7.67}, "longest_move_of_an_atom_Å": {"HSE06": 1.21, "DD-r²SCAN": 1.24, "HISS": 1.22, "r²SCAN": 1.21}, "part_of_each_relaxation_energy_from_ions_beyond_the_cell_eV": 0.33, "states": [{"charge": -1, "net_spin_μB": 2, "structure_in_HSE06": "One Al lies on a 4-fold site of Si, with 3 O at 1.73 Å and 1 C at 1.91 Å. One C lies on a 2-fold site of O, with 1 Si at 1.77 Å and 1 Al at 1.91 Å. Those two atoms are 1.91 Å apart.", "relaxation_energy_eV": {"HSE06": 3.31, "DD-r²SCAN": 3.58, "HISS": 3.62, "r²SCAN": 2.98}, "phonon_energy_meV": {"HSE06": 75, "DD-r²SCAN": 75, "HISS": 75, "r²SCAN": 75}, "Huang_Rhys_factor": {"HSE06": 42.0, "DD-r²SCAN": 46.0, "HISS": 46.0, "r²SCAN": 38.0}}, {"charge": -2, "net_spin_μB": 1, "structure_in_HSE06": "One Si lies between the sites, with 3 O at 1.62 to 1.63 Å and 1 C at 1.84 Å. One Al lies on a 4-fold site of Si, with 3 O at 1.72 to 1.74 Å and 1 C at 1.96 Å. One C lies 0.50 Å from a 2-fold site of O, with 2 Si at 1.79 to 1.84 Å and 1 Al at 1.96 Å. A 4-fold site of Si is empty, 1.27 Å from the Si, 4.40 Å from the Al and 3.11 Å from the C.", "relaxation_energy_eV": {"HSE06": 1.85, "DD-r²SCAN": 1.76, "HISS": 1.84, "r²SCAN": 1.79}, "phonon_energy_meV": {"HSE06": 69, "DD-r²SCAN": 70, "HISS": 70, "r²SCAN": 68}, "Huang_Rhys_factor": {"HSE06": 25.0, "DD-r²SCAN": 23.0, "HISS": 24.0, "r²SCAN": 24.0}}], "electron_capture": {"reaction": "Al_Si–C_O(-1) + e⁻ → Al_Si–C_O(-2)", "centre": "repulsive", "energy_released_eV": {"HSE06": 1.75, "DD-r²SCAN": 2.41, "HISS": 1.95, "r²SCAN": 1.45}, "barrier_on_the_curves_eV": {"HSE06": 0.01, "HISS": 0.01, "r²SCAN": 0.08}, "Marcus's_barrier_eV": {"HSE06": 0.07, "HISS": 0.06, "r²SCAN": 0.09}, "emitted_light_eV": {"DD-r²SCAN": 0.66, "HISS": 0.11}, "its_width_at_0_K_eV": {"DD-r²SCAN": 0.49}, "absorbed_light_that_frees_the_carrier_eV": {"HSE06": 5.06, "DD-r²SCAN": 5.99, "HISS": 5.57, "r²SCAN": 4.43}, "no_cross_section": "No usable electron–phonon coupling was obtained."}, "hole_capture": {"reaction": "Al_Si–C_O(-2) + h⁺ → Al_Si–C_O(-1)", "centre": "attractive", "energy_released_eV": {"HSE06": 6.07, "DD-r²SCAN": 8.17, "HISS": 7.03, "r²SCAN": 5.16}, "barrier_rests_on_an_extended_curve_in": "DD-r²SCAN and HISS", "barrier_on_the_curves_eV": {"HSE06": "not found, as the level stops moving", "DD-r²SCAN": "over 2.5", "r²SCAN": "not found, as the level stops moving"}, "Marcus's_barrier_eV": {"HSE06": 1.18, "HISS": 1.69, "r²SCAN": 0.81}, "emitted_light_eV": {"HSE06": 2.76, "DD-r²SCAN": 4.59, "HISS": 3.4, "r²SCAN": 2.17}, "absorbed_light_that_frees_the_carrier_eV": {"DD-r²SCAN": 9.93, "HISS": 8.86}, "doubts_on_the_cross_section": "The coupling along the line is very weak, as it is where symmetry forbids it, so other vibrations, or a band just past the edge, may carry the capture. An attractive centre often captures much faster through its hydrogen-like states.", "direct_multiphonon_cross_section_at_300_K_cm²": {"DD-r²SCAN": "under 1e-24", "HISS": 6.5e-23}, "in_HSE06": {"coupling_eV_per_u½Å": 0.0039, "coupling_taken_at": "Al_Si–C_O(-1)", "Sommerfeld_factor_at_300_K": 130.0}}, "agreement_between_methods": {"the_level_lies": {"in the gap's upper half": "HSE06, DD-r²SCAN, HISS and r²SCAN"}, "the_lower_barrier_on_the_curves_is": {"the electron's": "DD-r²SCAN and HISS"}, "the_electron's_capture_is": {"not inverted": "HSE06 and r²SCAN", "inverted": "DD-r²SCAN and HISS"}, "the_hole's_capture_is": {"inverted": "HSE06, DD-r²SCAN, HISS and r²SCAN"}, "range_of_λ_among_the_hybrids_as_percent_of_its_mean": 6}, "atoms_in_HSE06": {"orbital_that_takes_the_carrier": "By Löwdin's projections at x = 0.5 and one k-point, which can make like atoms differ, it has 68% on C1 (mostly p) and 9% on Si2 (mostly p), and 0% on the half of the atoms that is furthest from the defect.", "bonds_and_near_distances_that_change_most_Å_from_-1_to_-2": ["Si2–C1 3.439 → 1.840", "O4–Si2 1.615 → 2.926", "O4–Si3 1.604 → 1.531", "Si3–O7 1.614 → 1.670", "O6–Si3 1.613 → 1.666", "Si3–O5 1.610 → 1.656"], "columns": "atom | place at x = 0, in Å from the defect's middle | move to x = 1, in Å | moments at x = 0 and 1, in μB | Bader charges likewise", "nearest_atoms": ["Al1 | 0.57 0.33 -0.69 | -0.08 -0.05 0.11 | 0.12 0.05 | 2.55 2.54", "C1 | -0.57 -0.33 0.69 | 0.19 -0.21 0.27 | 1.43 0.65 | -1.52 -2.24", "O1 | 2.17 0.55 -0.05 | -0.03 0.10 -0.05 | 0.01 0.01 | -1.68 -1.68", "O2 | 0.52 -0.81 -1.99 | -0.06 -0.07 0.11 | 0.01 0.01 | -1.68 -1.68", "O3 | -0.09 1.82 -1.27 | -0.19 -0.10 0.15 | 0.02 0.00 | -1.68 -1.68", "Si1 | -2.21 -0.05 1.33 | 0.12 -0.06 0.00 | 0.21 0.09 | 3.24 3.24", "Si2 | 1.38 -2.01 2.97 | -0.76 0.54 -0.78 | 0.02 0.07 | 3.35 3.25", "O4 | 2.30 -2.64 4.13 | -0.01 0.15 0.23 | 0.00 0.00 | -1.68 -1.61", "Si3 | 2.81 -4.00 4.81 | -0.03 0.13 0.00 | 0.00 0.00 | 3.35 3.30", "O5 | 4.27 -3.71 5.44 | 0.05 -0.17 0.01 | 0.00 0.00 | -1.68 -1.69", "O6 | 2.90 -5.16 3.69 | -0.01 0.09 -0.04 | 0.00 0.00 | -1.68 -1.68", "O7 | 1.81 -4.49 5.98 | 0.04 -0.11 0.01 | 0.00 0.00 | -1.68 -1.68"]}, "curves_in_HSE06": {"columns": "x | Q in u½Å | the cell's energy in eV above its own minimum, of Al_Si–C_O(-1) | of Al_Si–C_O(-2). Brackets mark a point that the curve leaves out, as one charge's electrons are changing their state there or before it, and a dash one that wasn't obtained.", "points": ["-0.22 | -1.68 | 2.655 | 4.569", "-0.17 | -1.32 | 1.445 | 3.290", "-0.12 | -0.93 | 0.632 | 2.392", "-0.08 | -0.60 | 0.236 | 1.916", "0.00 | 0.00 | 0.000 | 1.514", "0.10 | 0.77 | 0.263 | 1.510", "0.20 | 1.55 | 0.848 | 1.753", "0.30 | 2.32 | 1.541 | 2.009", "0.40 | 3.10 | 2.206 | 2.135", "0.50 | 3.87 | 2.757 | 2.053", "0.60 | 4.65 | 3.149 | 1.752", "0.70 | 5.42 | 3.372 | 1.276", "0.80 | 6.20 | 3.360 | 0.719", "0.90 | 6.97 | 3.108 | 0.226", "1.00 | 7.75 | 2.975 | 0.000", "1.08 | 8.40 | 3.251 | 0.242", "1.13 | 8.74 | 3.654 | 0.632", "1.18 | 9.15 | 4.483 | 1.446", "1.23 | 9.53 | (5.712) | 2.658"]}, "host_crystal": {"primitive_cell_Å": ["4.9192 0.0000 0.0000", "-2.4596 4.2602 0.0000", "0.0000 0.0000 5.4160"], "supercell_matrix": [[-2, 1, 0], [-2, -3, 0], [2, 1, 2]], "nearest_image_Å": 13, "means_over_directions_in_r²SCAN": {"optical_permittivity": 2.4, "static_permittivity": 4.5, "mean_longitudinal_optical_phonon_meV": 124}, "masses_of_one_band_and_valley_in_HSE06": {"electron": {"density_of_states": 0.49, "harmonic_mean": 0.49}, "hole": {"density_of_states": 4.2, "harmonic_mean": 3.0}}}, "notes_on_the_results": {"notes_with_values_in_HSE06_unless_they_name_another_method": ["This Al_Si–C_O(-1) lies 0.48 eV above the lowest that was found at that charge, which is no longer the defect as it's named. The level between the two charges' lowest states is at 6.55 eV from the valence band's edge.", "At the other charge's structure Al_Si–C_O(-1) has a lower electronic state than the one whose values are given: by 0.07 eV in HSE06 (net spin 1.3 μB) and 0.09 eV in r²SCAN (net spin 1.1 μB).", "Al_Si–C_O(-2) is never the lowest charge if another defect of the same atoms counts at -3 (a negative U), by at least 0.07 eV: -1 and -3 are equal at 6.00 eV from the valence band's edge.", "In the search for starts this pair at -1 and -2 lay above its separated parts at every Fermi level, so there it isn't bound, and would last only while they can't move.", "In HSE06 and r²SCAN the level stops moving along the line before it reaches the valence band. An excited state, which an extended curve may follow, or other motions could still take it there, so this doesn't show that holes are captured slowly.", "In HSE06 and r²SCAN the carrier moves to other atoms on the way to the valence band, and the curves follow it. Its first orbital might still reach the band.", "In HSE06, DD-r²SCAN, HISS and r²SCAN a curve has a hump between the minima, so the straight line is a poor path, and its barriers, phonon energies and cross-sections may be far off.", "In DD-r²SCAN and HISS the carrier changes its orbital on the defect between the minima. The curves keep to one orbital, so barriers beyond that change are less sure.", "A level that involves a strongly relaxed state can depend on the cell. "]}, "run_times": ["HSE06 relaxation and search for lower electronic states in our DFT code, 4 runs (144 atoms): 18 to 41 s each on one H100.", "HSE06 in our DFT code: both charges' relaxations, the points of both curves, and the searches for lower electronic states (144 atoms): 338 s on one H100.", "HSE06 relaxation of the perfect supercell, and band edges in the primitive cell, in our DFT code (144 atoms): 15 s on one H200.", "HSE06 electron–phonon couplings with the band edges in our DFT code (144 atoms): 129 s on one H100.", "DD-r²SCAN in our DFT code: both charges' relaxations, the points of both curves, and the searches for lower electronic states (144 atoms): 424 s on one H100.", "DD-r²SCAN relaxation of the perfect supercell, and band edges in the primitive cell, in our DFT code (144 atoms): 14 s on one H200.", "HISS in our DFT code: both charges' relaxations, the points of both curves, and the searches for lower electronic states (144 atoms): 404 s on one H100.", "HISS relaxation of the perfect supercell, and band edges in the primitive cell, in our DFT code (144 atoms): 24 s on one H200.", "r²SCAN in our DFT code: both charges' relaxations, the points of both curves, and the searches for lower electronic states (144 atoms): 1,203 s on 32 vCPUs (AMD EPYC 9755).", "r²SCAN relaxation of the perfect supercell, and band edges in the primitive cell, in our DFT code (144 atoms): 10 s on 32 vCPUs (AMD EPYC)."]}